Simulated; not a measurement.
{"formula": "AlN", "crystal": "AlN", "space_group": "P6_3mc", "property": "how much a point defect lowers the lattice thermal conductivity", "of": {"defect": "Pt on Al's site", "site": "2b (0.3333, 0.6667, 0.0017)", "charge": 1, "unpaired_electrons": 2, "guest's_distance_from_that_site_in_r²SCAN_Å": 0.15, "masses_amu": {"Pt": 195.1, "Al": 27.0}, "1e20_per_cm3_as_percent_of_the_atoms": 0.1}, "series": ["Defects on Al's site in AlN, at a charge of +1, as scatterers of heat", "Pt on Al's site in AlN, at each charge, as a scatterer of heat", "Pt on Al's site in different crystals, at a charge of +1, as a scatterer of heat"], "method": {"programs": "VASP 6.6.1 for the forces, phono3py 4.13 for three-phonon scattering and the Boltzmann equation, FourPhonon 1.3 for four-phonon scattering, and our own scripts for the sum over the three lowest branches, isotope scattering (by Tamura's formula), relaxations, force constants and T-matrix", "steps": ["The defect's spin and starting structure were taken from a separate search of ours in VASP, among several structures. By that search's energies in r²SCAN, set against HSE06's band edges, this is its stable charge for Fermi levels from 0.85 to 1.81 eV above the valence-band top, in a gap of 5.6 eV.", "It was relaxed in r²SCAN in supercells of 72 and 192 sites, and from r²SCAN's structure in HSE06 and in PBEsol in 72, each at that method's own lattice constants, in a uniform background charge, with its spin held. Since one k-point can distort a defect in the small supercell, r²SCAN relaxed it there with 3 symmetric ones, and the force that one alone then leaves was taken out of the other two methods' relaxations. Its distances and stretching constants are given for the large supercell in r²SCAN, and for the small one in the other two. ", "In each of those, force constants were calculated for the guest and its first neighbours, and for any far-moved or spin-bearing atoms and their neighbours, by moves of ±0.02 Å, with symmetry used for equivalent atoms. In r²SCAN's small supercell that was done for the nearest 18 atoms, out to about the second neighbours, and every method takes the outer ones' part from there. HSE06 and PBEsol take the change from the small supercell to the large one from r²SCAN. Further out, to about 9 Å, the change in the force constants comes from the defect's strain and the pure crystal's third-order constants.", "Each phonon's rate of scattering is the T-matrix's, which holds to all orders for one defect in an endless crystal (after Mingo and others, 2010). It's averaged over the defect's orientations, multiplied by the concentration, and added to the phonon's other rates. A rate that is given for a frequency is a weighted mean over the phonons within about 12% of it, each scaled to it as the fourth power (or within about 20% and as the square, for the pure crystal's). So near a sharp resonance it can be far from the rate at that very frequency. Mass and bonds interfere, so their separate parts don't add up to the whole. A resonance here is a frequency at which one scattering channel's phase shift rises through an odd multiple of π/2, where that channel scatters as strongly as it can. It may be sharp or very broad, and is counted only if the shift goes on by at least 0.1π before it falls back. The shifts are found with the crystal's spectrum smoothed over about 0.2% of its highest frequency, so a resonance that needs a sharper feature of that spectrum, such as a flat band's edge, isn't counted. In 200 tests on coarser grids of frequencies and wavevectors, 96% gave the same result within 3%. In the others the lowest resonance moved by up to 60%, or was found on only one grid.", "The pure crystal was relaxed in each method, at 0 K and with no thermal expansion. HSE06's was relaxed in r²SCAN with the hybrid's change in the forces and stress added, as found in a supercell of 72 atoms.", "Its harmonic force constants come from moving each atom by ±0.02 Å, in r²SCAN in a supercell of 192 atoms. HSE06's and PBEsol's are those, plus the method's own difference from r²SCAN in 72 atoms. Each supercell has one k-point, away from Γ, and a cutoff of 420 eV. The dipoles' long-range part has VASP's Born charges in PBEsol, and the electronic permittivity in r²SCAN from our DFT code. It's multiplied by 1.01 in HSE06 and 0.92 in PBEsol, as fitted to their distant force constants.", "Its third- and fourth-order constants were fitted to the forces in small, randomly shaken supercells, in r²SCAN and in PBEsol. HSE06 has no fit of its own. It takes r²SCAN's, with the third order multiplied by 0.99, the ratio of the two methods' cubic forces in one shaken supercell.", "The conductivity is the lattice's alone, with three-phonon, four-phonon and natural isotope scattering, and is a mean over directions unless one is named. Relaxation times were summed over a mesh of 10,625 wavevectors, except in the three lowest branches, which our own script summed over 6,000 distinct ones that crowd towards Γ. There the three- and four-phonon rates are interpolated, with the three-phonon ones near Γ calculated on meshes two and four times as fine. For longer waves than were calculated, both are taken to fall as the square of the frequency. What the full solution of the Boltzmann equation adds to the relaxation times' result was taken from a mesh of 2,025 wavevectors, and the tunnelling between branches was added."], "known_error": "This method missed our pass mark against measurements at 300 K. For 11 impurities that give few free carriers, r²SCAN's added thermal resistivity is typically off by a factor of 1.6, either way, where the mark was 1.5. The worst three are off by 2.5 to 3, and the conductivity itself typically by 22%. Of 21 pairs of their samples that differ clearly, 15 are in the right order. A twelfth impurity gave no result. It's much worse for dopants that give free carriers. For five in Si, 3C-SiC and GaN, the measured added resistivity is typically four times r²SCAN's, and can be far more, probably because the carriers' own scattering is left out. So these values aren't those of a crystal with that many free carriers. The change in the force constants is cut off beyond the nearest atoms, in every method alike. Against r²SCAN's own forces for a frozen sound wave, on ten dopants, that put the bonds' part of the scattering off by about 10% in the middle of the acoustic band, and by a typical factor of 1.5 (2.7 at worst) at the lowest frequencies tested, either way. Against published calculations of 12 defects, r²SCAN's added resistivity is within 40% for nine. For three shallow dopants it's about two to four times smaller than theirs, which we haven't explained."}, "results": {"r²SCAN": {"mean_conductivity_at_300_K_without_free_carriers_W_per_m_K": {"pure": 339, "1e17 per cm³": 334, "1e18 per cm³": 313, "1e19 per cm³": 246, "1e20 per cm³": 106, "1e21 per cm³": 24.3}, "defects_per_cm3_that_lower_it_by": {"a tenth": 1.6e+18, "half": 3.7e+19}, "with_1e20_defects_per_cm3": {"fall_at_300_K_percent": 69, "added_thermal_resistivity_at_300_K_m_K_per_kW": 6.5, "conductivity_at_300_K_with_part_of_the_scattering_W_per_m_K": {"the change of mass alone": 117, "the change of the bonds alone": 150}, "other_conductivities_W_per_m_K": {"across c, at 300 K": {"pure": 347, "with_defects": 104}, "along c, at 300 K": {"pure": 324, "with_defects": 109}, "at 200 K": {"pure": 724, "with_defects": 126}, "at 400 K": {"pure": 219, "with_defects": 90.0}, "at 600 K": {"pure": 129, "with_defects": 68.4}, "with boundaries that limit free paths to 20 nm, at 300 K": {"pure": 36.8, "with_defects": 28.0}, "with boundaries that limit free paths to 100 nm, at 300 K": {"pure": 103, "with_defects": 56.4}, "with boundaries that limit free paths to 1000 nm, at 300 K": {"pure": 227, "with_defects": 82.3}}, "below_which_half_of_the_heat_is_carried_by_relaxation_times_at_300_K": {"frequency_THz": {"pure": 5.4}, "free_path_nm": {"pure": 280}}, "mean_scattering_rates_of_phonons_at_300_K_per_ns": {"2 THz": {"by_the_defects": 120, "by_their_mass_alone": 8.6, "by_their_bonds_alone": 1.1, "in_the_pure_crystal": 3.2}, "3 THz": {"by_the_defects": 100, "by_their_mass_alone": 170, "by_their_bonds_alone": 8.3, "in_the_pure_crystal": 7.0}, "4 THz": {"by_the_defects": 48, "by_their_mass_alone": 520, "by_their_bonds_alone": 56, "in_the_pure_crystal": 13}, "6 THz": {"by_the_defects": 71, "by_their_mass_alone": 85, "by_their_bonds_alone": 190, "in_the_pure_crystal": 32}, "8 THz": {"by_the_defects": 100, "by_their_mass_alone": 56, "by_their_bonds_alone": 110, "in_the_pure_crystal": 63}, "12 THz": {"by_the_defects": 120, "by_their_mass_alone": 76, "by_their_bonds_alone": 92, "in_the_pure_crystal": 150}}}, "lowest_resonance": {"frequency_THz": 2.3}, "the_guest's_neighbours": [{"to": "1 N", "distance_Å": 2.04, "stretching_constant_eV_per_Å2": 10.0}, {"to": "3 N", "distance_Å": 2.06, "stretching_constant_eV_per_Å2": 6.4}], "Al's_neighbours_in_the_pure_crystal": [{"to": "3 N", "distance_Å": 1.89, "stretching_constant_eV_per_Å2": 9.0}, {"to": "1 N", "distance_Å": 1.9, "stretching_constant_eV_per_Å2": 8.2}], "principal_stiffnesses_against_moving_that_atom_alone_eV_per_Å2": {"Pt": [12.3, 12.3, 16.3], "Al in the pure crystal": [20.8, 23.0, 23.0]}}, "HSE06": {"mean_conductivity_at_300_K_without_free_carriers_W_per_m_K": {"pure": 334, "1e17 per cm³": 329, "1e18 per cm³": 306, "1e19 per cm³": 238, "1e20 per cm³": 103, "1e21 per cm³": 23.7}, "defects_per_cm3_that_lower_it_by": {"a tenth": 1.4e+18, "half": 3.5e+19}, "with_1e20_defects_per_cm3": {"fall_at_300_K_percent": 69, "added_thermal_resistivity_at_300_K_m_K_per_kW": 6.7, "conductivity_at_300_K_with_part_of_the_scattering_W_per_m_K": {"the change of mass alone": 116, "the change of the bonds alone": 152}, "other_conductivities_W_per_m_K": {"across c, at 300 K": {"pure": 342, "with_defects": 101}, "along c, at 300 K": {"pure": 320, "with_defects": 106}, "at 200 K": {"pure": 712, "with_defects": 122}, "at 400 K": {"pure": 216, "with_defects": 87.4}, "at 600 K": {"pure": 127, "with_defects": 66.5}, "with boundaries that limit free paths to 20 nm, at 300 K": {"pure": 36.8, "with_defects": 27.9}, "with boundaries that limit free paths to 100 nm, at 300 K": {"pure": 102, "with_defects": 55.4}, "with boundaries that limit free paths to 1000 nm, at 300 K": {"pure": 224, "with_defects": 79.6}}, "below_which_half_of_the_heat_is_carried_by_relaxation_times_at_300_K": {"frequency_THz": {"pure": 5.3}, "free_path_nm": {"pure": 280}}, "mean_scattering_rates_of_phonons_at_300_K_per_ns": {"2 THz": {"by_the_defects": 190, "by_their_mass_alone": 9.0, "by_their_bonds_alone": 1.6, "in_the_pure_crystal": 3.3}, "3 THz": {"by_the_defects": 260, "by_their_mass_alone": 190, "by_their_bonds_alone": 14, "in_the_pure_crystal": 7.1}, "4 THz": {"by_the_defects": 63, "by_their_mass_alone": 490, "by_their_bonds_alone": 100, "in_the_pure_crystal": 14}, "6 THz": {"by_the_defects": 71, "by_their_mass_alone": 83, "by_their_bonds_alone": 170, "in_the_pure_crystal": 32}, "8 THz": {"by_the_defects": 100, "by_their_mass_alone": 57, "by_their_bonds_alone": 110, "in_the_pure_crystal": 65}, "12 THz": {"by_the_defects": 130, "by_their_mass_alone": 76, "by_their_bonds_alone": 92, "in_the_pure_crystal": 150}}}, "lowest_resonance": {"frequency_THz": 2.2}, "the_guest's_neighbours": [{"to": "1 N", "distance_Å": 2.02, "stretching_constant_eV_per_Å2": 11.1}, {"to": "3 N", "distance_Å": 2.04, "stretching_constant_eV_per_Å2": 6.9}], "Al's_neighbours_in_the_pure_crystal": [{"to": "3 N", "distance_Å": 1.89, "stretching_constant_eV_per_Å2": 8.8}, {"to": "1 N", "distance_Å": 1.9, "stretching_constant_eV_per_Å2": 7.9}], "principal_stiffnesses_against_moving_that_atom_alone_eV_per_Å2": {"Pt": [14.2, 14.3, 17.3], "Al in the pure crystal": [20.6, 22.8, 22.8]}}, "PBEsol": {"mean_conductivity_at_300_K_without_free_carriers_W_per_m_K": {"pure": 308, "1e17 per cm³": 304, "1e18 per cm³": 284, "1e19 per cm³": 222, "1e20 per cm³": 95.8, "1e21 per cm³": 22.1}, "defects_per_cm3_that_lower_it_by": {"a tenth": 1.5e+18, "half": 3.6e+19}, "with_1e20_defects_per_cm3": {"fall_at_300_K_percent": 69, "added_thermal_resistivity_at_300_K_m_K_per_kW": 7.2, "conductivity_at_300_K_with_part_of_the_scattering_W_per_m_K": {"the change of mass alone": 108, "the change of the bonds alone": 139}, "other_conductivities_W_per_m_K": {"across c, at 300 K": {"pure": 314, "with_defects": 93.8}, "along c, at 300 K": {"pure": 297, "with_defects": 99.9}, "at 200 K": {"pure": 644, "with_defects": 113}, "at 400 K": {"pure": 201, "with_defects": 81.6}, "at 600 K": {"pure": 118, "with_defects": 62.1}, "with boundaries that limit free paths to 20 nm, at 300 K": {"pure": 35.5, "with_defects": 26.8}, "with boundaries that limit free paths to 100 nm, at 300 K": {"pure": 97.6, "with_defects": 52.6}, "with boundaries that limit free paths to 1000 nm, at 300 K": {"pure": 211, "with_defects": 75.2}}, "below_which_half_of_the_heat_is_carried_by_relaxation_times_at_300_K": {"frequency_THz": {"pure": 5.2}, "free_path_nm": {"pure": 260}}, "mean_scattering_rates_of_phonons_at_300_K_per_ns": {"2 THz": {"by_the_defects": 280, "by_their_mass_alone": 11, "by_their_bonds_alone": 1.5, "in_the_pure_crystal": 3.7}, "3 THz": {"by_the_defects": 130, "by_their_mass_alone": 270, "by_their_bonds_alone": 12, "in_the_pure_crystal": 7.8}, "4 THz": {"by_the_defects": 53, "by_their_mass_alone": 380, "by_their_bonds_alone": 100, "in_the_pure_crystal": 15}, "6 THz": {"by_the_defects": 87, "by_their_mass_alone": 70, "by_their_bonds_alone": 170, "in_the_pure_crystal": 36}, "8 THz": {"by_the_defects": 110, "by_their_mass_alone": 65, "by_their_bonds_alone": 110, "in_the_pure_crystal": 70}, "12 THz": {"by_the_defects": 140, "by_their_mass_alone": 73, "by_their_bonds_alone": 94, "in_the_pure_crystal": 180}}}, "lowest_resonance": {"frequency_THz": 2.1}, "the_guest's_neighbours": [{"to": "3 N", "distance_Å": 2.04, "stretching_constant_eV_per_Å2": 7.4}, {"to": "1 N", "distance_Å": 2.04, "stretching_constant_eV_per_Å2": 9.9}], "Al's_neighbours_in_the_pure_crystal": [{"to": "3 N", "distance_Å": 1.89, "stretching_constant_eV_per_Å2": 8.8}, {"to": "1 N", "distance_Å": 1.9, "stretching_constant_eV_per_Å2": 7.9}], "principal_stiffnesses_against_moving_that_atom_alone_eV_per_Å2": {"Pt": [13.6, 14.3, 15.4], "Al in the pure crystal": [19.6, 21.8, 21.8]}}}, "agreement": "At 300 K, 1e20 of these defects per cm³ lower the mean conductivity by 69% in r²SCAN, 69% in HSE06 and 69% in PBEsol. So the methods agree closely on the added resistivity, whose largest value is 1.11 times the smallest. Beside that of the Al that it replaces, the guest's mean stiffness is 39% lower in r²SCAN, 31% lower in HSE06 and 32% lower in PBEsol. In every method the change of mass alone scatters more than that of the bonds. The lowest resonance is at 2.3 THz in r²SCAN, 2.2 THz in HSE06 and 2.1 THz in PBEsol.", "structure": {"host": {"cell_in_Å": {"r²SCAN": {"a": 3.105, "c": 4.976}, "HSE06": {"a": 3.104, "c": 4.975}, "PBEsol": {"a": 3.113, "c": 4.982}}, "sites_in_r²SCAN": [["Al", "2b", 0.3333, 0.6667, 0.0017], ["N", "2b", 0.3333, 0.6667, 0.3833]], "starting_structure": "a measured one from the Crystallography Open Database"}, "the_guest's_place_in_r²SCAN_as_fractions_of_the_cell": [0.331, 0.665, 0.971], "nearby_atoms_in_r²SCAN_in_Å_from_the_guest_with_x_along_a_and_y_in_the_plane_of_a_and_b": [["Pt", 0.0, 0.0, 0.0], ["N", 0.0, 0.0, 2.04], ["N", 1.74, -1.0, -0.47], ["N", 0.01, 2.01, -0.47], ["N", -1.73, -1.0, -0.48], ["N", 0.0, 0.0, -2.81], ["Al", 1.61, -0.92, -2.37], ["Al", 0.0, 1.86, -2.37], ["Al", -1.6, -0.92, -2.37], ["Al", -1.59, 2.74, 0.17], ["Al", 1.57, -2.75, 0.17], ["Al", -3.16, 0.02, 0.17], ["Al", -1.56, -2.75, 0.17], ["Al", 3.17, 0.02, 0.17], ["Al", 1.6, 2.74, 0.17], ["Al", 1.59, -0.91, 2.64], ["Al", 0.0, 1.84, 2.64], ["Al", -1.58, -0.91, 2.64]]}, "notes": {"on all the methods": ["These values are for this defect alone, spread at random, with no clusters or precipitates. The higher concentrations may be far more than the crystal can dissolve.", "A charged defect comes with free carriers or with other defects that balance its charge, and their own scattering is left out, as is any heat that carriers conduct. For a shallow dopant, the free carriers can scatter more than the dopant does.", "The charge's pull on the ions is included only within the supercell. In 16 tests in r²SCAN, carrying it on to 11 Å by Coulomb's law typically raised the added resistivity by about 10% (from −4 to +21%), so it's probably a little low here, unless other charges screen that pull. The rates at the lowest frequencies typically rose by half, and at most nearly threefold, while some others fell. In 56 more tests it moved the lowest resonance by over 10% in about a tenth, and at most by a factor of two.", "Scattering by the defect's spin, or by its hopping between equivalent distortions, is left out.", "In r²SCAN the defect has less symmetry in the small supercell than in the large one. So where HSE06 and PBEsol split neighbours or stiffnesses that are alike in r²SCAN, that's probably their small supercell's doing.", "Spin–orbit coupling is left out.", "In r²SCAN, the added resistivity at 1e20 per cm³ changes by 1.9% without the finest mesh of wavevectors, by relaxation times, and by 5.9% if the second neighbours' own force constants come from the strain alone.", "The pure crystal's own force constants and scattering rates were calculated once beforehand, in 203 core-hours, which the runs below leave out.", "VASP prints its BRMIX warning once in a charged cell's first, rough run, since that starts from neutral atoms' density. That one is harmless."]}, "run_times": ["r²SCAN relaxation in VASP, 2 runs (72 to 192 atoms): 1,011 to 1,420 s each on 32 vCPUs (AMD EPYC, Intel Xeon).", "r²SCAN relaxation in VASP (72 atoms): 98 s on 16 vCPUs (AMD EPYC).", "r²SCAN force constants in VASP, 2 runs (72 atoms): 1,680 to 1,740 s each on 16 vCPUs (AMD EPYC).", "the change in the force constants, and the supercell's stability, 4 runs: 1 to 2 s each on 4 vCPUs (AMD EPYC, Intel Xeon).", "r²SCAN force constants in VASP, 3 runs (192 atoms): 2,210 to 2,717 s each on 32 vCPUs (AMD EPYC).", "the T-matrix, and the Boltzmann equation in phono3py, 3 runs: 308 to 355 s each on 16 vCPUs (AMD EPYC, Intel Xeon).", "the scattering's phase shifts, for any resonances, 3 runs: 61 to 78 s each on 16 vCPUs (AMD EPYC, Intel Xeon).", "HSE06 relaxation in VASP (72 atoms): 659 s on 16 vCPUs (AMD EPYC).", "HSE06 single point, with the orbitals' phases, in VASP (72 atoms): 328 s on 16 vCPUs (Intel Xeon).", "HSE06 force constants in VASP, 2 runs (72 atoms): 1,249 to 2,269 s each on 16 vCPUs (AMD EPYC).", "PBEsol relaxation in VASP (72 atoms): 210 s on 16 vCPUs (Intel Xeon).", "PBEsol force constants in VASP (72 atoms): 582 s on 16 vCPUs (Intel Xeon)."]}